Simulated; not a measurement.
{"formula": "PbS", "space_group": "Fm-3m", "property": "point defect", "of": {"defect": "interstitial Pb"}, "method": {"name": "r²SCAN+rVV10 supercell at one k-point, searched from several starting structures in PBEsol, corrected for its size, and set against HSE06's band edges, with the energies of the states that are stable or nearly so from a larger supercell of 128 atoms", "program": "VASP 6.6.1, with our DFT code for the band edges and the permittivity, and pydefect 0.10.1 for the correction", "known_error": "This sort of defect wasn't checked systematically, but donors' levels deeper than 0.1 eV were 0.4 eV from measured ones on average, and anion vacancies' 0.6 eV; formation energies were 0.5 eV off for Schottky and Frenkel pairs, nearly all in halides, and a like calculation of neutral oxygen vacancies was 0.8 eV off; those tests had no larger supercell."}, "notes": ["Only the nearest neighbours are listed, so longer bonds may be left out.", "The remaining notes are on the crystal's structure and ground state.", "The ground state's two gaps alone don't show whether spin–orbit coupling has inverted the bands.", "Without spin–orbit coupling, the gap in r²SCAN+rVV10 of a compound of Pb, Bi or Po can be far wider than the real one, as it is in PbTe and Bi₂Te₃.", "With spin–orbit coupling a gap in r²SCAN+rVV10 is usually too narrow, unless the bands are inverted, so it needn't be nearer the real one than the gap without."], "caution": "Some of these results are doubtful; see the notes after them.", "values": {"host_band_gap_eV": 0.81, "stable_charges": [2, 0], "further_charges_may_be_stable": true, "transition_levels": [{"charges": "+2/0", "above_valence_band_eV": 0.74, "below_conduction_band_eV": 0.06}], "formation_energy_with_fermi_level_at_valence_band_top_eV": {"+2": 1.4, "0": 2.88}, "formation_energy_with_fermi_level_in_mid_gap_eV": 2.2, "growth_for_these_energies": {"favours_the_defect": "most", "chemical_potentials_from_elements_at_0_K_eV": {"Pb": 0.0}, "in_equilibrium_with": ["elemental Pb"]}, "opposite_growth": {"chemical_potentials_from_elements_at_0_K_eV": {"Pb": -1.34}, "in_equilibrium_with": ["elemental S"], "adds_to_formation_energy_eV": 1.34}}, "structure": {"cell": {"a": 5.941}, "sites": [["Pb", "4a", 0, 0, 0], ["S", "4b", 0.5, 0.5, 0.5]], "relaxed_in": "r²SCAN+rVV10", "starting_structure": "a measured one from the Crystallography Open Database"}, "ground_state": {"method": "r²SCAN+rVV10", "program": "our DFT code", "energy_above_hull_meV_per_atom": 0, "magnetic_order": "none"}, "notes_on_the_results": {"notes": ["Charges from +4 to 0 were calculated, in a supercell of 54 atoms whose images lie 12.6 Å apart. There, at one mean-value k-point, away from Γ, VASP relaxed six defect structures with PBEsol, and then, with r²SCAN+rVV10, the best at each charge that the defect held. A relaxation stops, often at its first step in the second functional, once it is predicted to gain under 4 meV more in the first or 8 meV in the second, and that gain is counted. One that runs out of steps may have up to 50 meV left. The size correction (after Kumagai and Oba) uses a static permittivity of over 200.", "Aligned by the mean electrostatic potential, HSE06's valence-band top lies 0.16 eV below r²SCAN+rVV10's, and its conduction-band bottom 0.06 eV above r²SCAN+rVV10's, whose gap is 0.59 eV with the supercell's settings. These values leave out spin–orbit coupling, which narrows the ground state's gap by 0.48 eV. Unless it is said below, a deep level stays put while those edges move, so its depth changes by that edge's shift.", "With r²SCAN+rVV10, VASP also relaxed the states that are stable or nearly so in a larger supercell, of 128 atoms whose images lie 16.8 Å apart, and corrected them likewise. That changed their energies by −0.07 eV at +2, +0.03 eV at +1 and +0.23 eV at 0. The results include those changes, while the structures and any other state's energy are the first cell's. Counting from the valence-band top, the first cell alone gave (+2/0) at 0.60 eV. A still larger cell might move (+2/0) by up to as much again, either way.", "The level (+2/0) takes more than one electron at once, but there the charge +1 lies 0.06 eV higher by a hydrogen-like estimate, so near that a negative U isn't shown.", "At a charge of +2, it has 4 S at 2.78 to 2.88 Å and 4 Pb at 3.02 to 3.11 Å. At a charge of 0, it has 3 S at 2.76 to 2.81 Å and 4 Pb at 2.93 to 3.27 Å, and one Pb atom has moved 1.4 Å away from it.", "No run was made at a negative charge, since the search stops where PBEsol shows no level of the defect's own for more electrons, so such a state isn't ruled out."]}, "run_times": {"this_property": ["Our DFT code, r²SCAN single point, 2 runs (2 atoms): 3 s (6×6×6 k-mesh) and 3 s (9×9×9 k-mesh) on 4 vCPUs.", "Our DFT code, r²SCAN single point with band energies, 3 runs (2 atoms): from 2 s (432 k-points, bands at 12 k-points) to 4 s (7×7×7 k-mesh, bands at 4 k-points) on 4 vCPUs (AMD EPYC), summing to 10 s.", "Our DFT code, HSE06 single point with band energies (2 atoms, 7×7×7 k-mesh, bands at 1 k-point): 10 s on 16 vCPUs (AMD EPYC).", "Our DFT code, r²SCAN DFPT Γ-point phonons, permittivity and Born charges with their ground state (2 atoms, 9×9×9 k-mesh, 9×9×9 k-mesh for the density and further k-points of its own for the field's response): 24 s on 4 vCPUs (AMD EPYC).", "Our DFT code, r²SCAN DFPT Γ-point phonons with their ground state (2 atoms, 14×14×14 k-mesh): 8 s on 16 vCPUs (AMD EPYC).", "pydefect, finite-size charge corrections, 9 runs: 1 to 2 s each on 4 vCPUs, summing to 16 s.", "Its runs, timed or not, include those on the perfect crystal, and any on an element, but not those behind its hull of competing phases."]}}